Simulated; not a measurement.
{"formula": "Y4Cu2AuSb8", "space_group": "I-42m", "property": "Mössbauer parameters", "of": {"nucleus": "197Au"}, "method": {"name": "r²SCAN", "program": "dft", "known_error": "Those of linear gold(I) were 11 to 38% too small, and those of square-planar gold(III) up to 1.9 mm/s off, most of all where the measured one is near zero."}, "notes": ["Spin–orbit coupling is left out, which can move the gradients at and beside Au and Sb. In our tests it moved some heavy elements' by next to nothing, and Bi's in Bi₂Se₃ by over half."], "structure": {"cell": {"a": 6.107, "c": 19.701}, "sites": [["Y", "8i", 0.2413, 0.2413, 0.1243], ["Cu", "4c", 0, 0.5, 0], ["Au", "2a", 0, 0, 0], ["Sb", "4d", 0, 0.5, 0.25], ["Sb", "4e", 0, 0, 0.2505], ["Sb", "8i", 0.2339, 0.2339, 0.4226]], "relaxed_in": "r²SCAN", "starting_structure": "a calculated one, made by putting other elements into a structure from the Materials Project or the Crystallography Open Database and relaxing it with the learned potential PET-OMat"}, "values": {"sites": {"Au": {"isomer_shift_mm_per_s": null, "quadrupole_splitting_mm_per_s": -0.26, "Vzz_1e21_V_per_m2": -2.49, "asymmetry": 0, "Vzz_axis": "along c"}}}, "ground_state": {"method": "r²SCAN", "program": "dft", "energy_above_hull_meV_per_atom": 37, "magnetic_order": "none"}, "notes_on_the_results": {"notes": ["The parameters are for atoms at rest. Velocities are for the γ ray of 77.3 keV. The splitting has the sign of eQVzz, for the ground level's tabulated quadrupole moment Q of +547 mb (Stone, IAEA, INDC(NDS)-0833, 2021).", "At Au the isomer shift comes out as +1.29 mm/s.", "At Au, a coarser mesh of k-points changes the quadrupole splitting by 0.04 mm/s.", "By Löwdin's projections in the DFT code, Au's d orbitals hold 9.66 electrons, and dxy + dx²−y² − (dxz + dyz)/2 − dz² is +0.01, with z along the axis of Vzz. These counts move charge from anions to cations, so they compare only between sites with like neighbours, and to about 0.03 electron. A positive imbalance makes Vzz more positive, but uneven p orbitals, which aren't counted, often outweigh it.", "The isomer shift is against a source in Pt, from the density at the nucleus by a straight line that is fitted to the measured shifts of 12 sites. It misses those by nearly a fifth of their range, so the shift isn't given as a value."]}, "run_times": {"this_property": ["r²SCAN single point with electric field gradients (15 atoms, 512 k-points): 3.2 min on 4 vCPUs (Intel Xeon).", "r²SCAN single point with electric field gradients on a coarser k-mesh as a check (15 atoms, 243 k-points): 74 s on 4 vCPUs (Intel Xeon).", "r²SCAN single point (15 atoms, 243 k-points): 95 s on 4 vCPUs (Intel Xeon).", "Together these used 24 vCPU-minutes."]}}